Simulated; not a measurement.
{"material": "amorphous SiO₂/largely crystalline HfO₂ with an oxide layer of 75% Ta and 25% Mo", "family": "dipole layers between amorphous silica and largely crystalline hafnia", "design": {"dopant": "Mo", "codopant": "Ta", "share": 75}, "added_cations_1e14_per_cm2": {"Mo": 1.81, "Ta": 5.44}, "method": "Learned potentials made this structure. NEP89 quenched the two films, and PET-MAD relaxed them, and then, with every mass set to 25 u, melted the middle of the stack at 5000 K, held it at 3200 K for 4.5 ps, cooled it to 1400 K in 9 ps and then to 100 K, and relaxed it. r²SCAN at 500 eV (PAW, Γ point, dipole correction) then relaxed it for up to 12 steps, towards 0.12 eV/Å. Atoms tagged 0 stayed where the potentials put them, and those tagged 2 moved as one body. The undoped stacks' and crystalline oxides' values were calculated beforehand in the DFT code, with the same PAW files. A threshold shift is the vacuum step of a blank, which is the same stack with a layer of HfO₂, less this stack's.", "check_against_measurements": "This method missed its check: for six elements, differences between mean shifts were 0.32 V off, where 0.25 was allowed and predicting no change gives 0.44. That supports a large change's direction, and not its size. The other quantities are unchecked. No measured shift was compared for Mo.", "limits": "There is no silicon channel, gate metal or fixed charge, and the layer was put at the interface by hand. The potentials have no explicit long-range electrostatics. PET-MAD's energies favour large dipoles more than r²SCAN's do, so it probably exaggerates differences between layers. The slab's free faces can set its gap. The melt's height is fixed by an assumed volume for each oxide, which the added thickness mostly repeats.", "note": "This is one small glass. Its step scatters from glass to glass by 0.6 to 1.2 V, depending on the layer, so only the mean of many is a prediction. A state's shares are as the DFT code divides it among the atoms, and another division would give other shares.", "zero_of_the_shifts": "The blank only adds HfO₂ to HfO₂, which should shift nothing, yet its vacuum step lies 0.26 ± 0.05 V from that of the stack with no layer, for an unknown cause. So the zero of these shifts is unsure by about that much, and those from the blank were mostly more negative than the measured ones.", "threshold_shift_of_all_cells_V": {"mean": -0.332, "standard_error": 0.071, "cells": 123, "mean_from_the_stack_with_no_layer": -0.061}, "r2SCAN": {"vacuum_step_hafnia_less_silica_eV": -1.822, "slab_gap_eV": 2.437, "highest_filled_state_shares": {"O": 0.95, "Si": 0.01, "Hf": 0.03, "Ta": 0.01, "Mo": 0.0}, "lowest_empty_state_shares": {"O": 0.38, "Si": 0.0, "Hf": 0.05, "Ta": 0.01, "Mo": 0.56}, "threshold_shift_V": 0.132, "largest_force_left_eV_per_angstrom": 0.096, "dopants": {"Mo": {"effective_coordination_number": 4.27, "oxygen_bond_angstrom": 1.809, "share_of_its_oxygens_on_Si": 0.0, "share_of_its_oxygens_on_Hf": 0.5}, "Ta": {"effective_coordination_number": 4.66, "oxygen_bond_angstrom": 1.906, "share_of_its_oxygens_on_Si": 0.15, "share_of_its_oxygens_on_Hf": 0.54}}, "Si_O_Si_bridges": 44, "oxygens_on_one_Si": 9, "O_O_bonds": 0}, "structure_from_the_learned_potentials": {"cell_angstrom": [10.5, 10.5, 30.0], "elements": "O O O O O O O O O Si O O Si Si O Si Si Si O O O O O O O Si O O O O O Si O O O O O O O O O O Si Si Si O Si O O O Si O O O Si Si O O Si Si Si O Si O Si Si O O Si O Si Si O Hf O O O O O O O Hf Hf O O O Hf Hf O Hf O O O Hf Hf O Hf O O O Hf O O O O O O Hf O O O O Hf O O Hf O Hf Hf O O O O Hf O Hf O O O O O Hf O Hf Hf O Hf Hf O Hf O Hf O O O O O O O O Ta Ta O Ta Ta Mo O O O O O O O O O Ta O O Ta O O O Mo", "tags": "10010001001010111010110111011000110111100011001000000010111011111011000022212112122111212112221111111212121121222111112212211211122222122122212211111111111111111111111111111", "positions_angstrom": [[2.33, 2.416, 10.175], [7.977, 2.748, 6.781], [0.426, 9.484, 7.363], [3.322, 8.566, 15.728], [2.584, 2.646, 5.653], [4.185, 0.449, 6.115], [9.515, 9.741, 5.177], [1.612, 5.629, 9.794], [2.039, 4.202, 7.68], [7.746, 1.691, 7.976], [0.547, 9.753, 11.644], [6.371, 1.012, 7.52], [3.238, 1.785, 8.996], [0.568, 9.525, 5.737], [7.259, 8.401, 15.645], [5.079, 4.329, 9.095], [1.525, 5.637, 11.415], [9.56, 9.828, 8.151], [6.331, 10.199, 10.282], [1.297, 8.131, 5.24], [8.558, 6.174, 10.018], [4.393, 2.91, 8.553], [8.597, 4.931, 5.54], [8.923, 8.21, 11.798], [7.509, 2.037, 9.541], [2.4, 2.609, 11.791], [0.085, 3.268, 6.152], [7.794, 6.059, 12.469], [6.4, 1.923, 11.806], [8.351, 9.051, 7.396], [9.152, 0.88, 7.981], [5.559, 10.349, 6.773], [3.914, 2.533, 12.356], [0.004, 6.073, 11.822], [2.138, 6.81, 7.415], [3.964, 0.485, 9.637], [9.671, 9.247, 9.603], [2.986, 0.864, 15.96], [1.796, 4.121, 12.025], [9.245, 4.48, 8.123], [2.243, 1.184, 7.806], [7.773, 6.522, 7.491], [8.984, 6.61, 11.527], [3.83, 7.911, 11.793], [9.147, 3.828, 6.615], [1.614, 5.299, 5.357], [5.339, 3.132, 11.943], [8.038, 7.598, 5.154], [1.598, 0.23, 5.404], [6.657, 4.666, 8.75], [1.607, 3.85, 6.161], [4.051, 5.562, 8.673], [10.165, 6.702, 6.52], [6.602, 9.758, 5.633], [7.206, 0.986, 10.761], [1.216, 6.734, 6.08], [1.782, 1.292, 12.533], [5.473, 0.635, 15.389], [4.949, 9.692, 9.569], [2.69, 1.112, 6.236], [0.346, 5.891, 19.973], [2.659, 6.741, 11.859], [9.533, 9.558, 11.168], [4.34, 8.376, 10.296], [1.752, 10.148, 12.624], [8.066, 5.465, 8.671], [5.116, 4.14, 10.701], [8.603, 0.384, 11.331], [8.619, 6.443, 6.118], [5.19, 9.317, 8.004], [2.451, 5.576, 8.428], [8.099, 9.102, 5.784], [5.524, 4.047, 23.029], [4.054, 7.548, 24.416], [2.758, 2.301, 24.791], [1.805, 2.313, 21.259], [5.2, 9.297, 24.842], [6.916, 5.635, 21.195], [7.463, 4.006, 18.972], [8.053, 4.049, 22.839], [6.727, 0.627, 19.302], [6.64, 5.797, 23.32], [1.389, 2.3, 23.316], [6.973, 2.448, 21.112], [4.852, 4.204, 19.349], [1.551, 0.616, 19.337], [1.391, 9.299, 23.314], [5.802, 5.939, 19.513], [10.452, 2.297, 24.843], [3.036, 0.484, 20.723], [6.905, 9.303, 21.07], [2.759, 9.302, 24.789], [2.757, 5.803, 24.79], [4.054, 0.547, 24.419], [8.452, 4.123, 20.781], [0.243, 0.564, 15.894], [3.369, 3.929, 20.775], [3.579, 5.93, 17.599], [10.216, 4.319, 19.677], [5.808, 4.106, 13.135], [5.889, 2.54, 19.19], [2.804, 7.549, 22.832], [2.276, 3.665, 19.166], [5.198, 5.797, 24.842], [6.362, 6.14, 17.515], [8.008, 5.8, 24.795], [4.348, 2.099, 20.711], [1.893, 4.605, 17.348], [0.274, 4.05, 23.03], [1.735, 9.145, 20.948], [0.275, 7.55, 23.029], [10.452, 9.299, 24.842], [9.304, 7.549, 24.422], [4.286, 9.326, 21.216], [9.52, 2.278, 20.951], [0.612, 2.444, 19.585], [1.622, 5.877, 21.081], [0.302, 9.434, 19.114], [4.052, 4.047, 24.42], [8.054, 0.549, 22.837], [9.457, 9.648, 20.747], [8.01, 2.301, 24.796], [8.055, 7.548, 22.837], [7.522, 4.568, 16.757], [7.535, 7.284, 19.34], [6.641, 2.299, 23.322], [9.58, 1.05, 18.716], [3.328, 3.583, 16.118], [4.182, 5.833, 21.027], [2.803, 0.549, 22.833], [5.526, 0.549, 23.029], [9.306, 0.548, 24.42], [0.275, 0.549, 23.025], [1.389, 5.801, 23.316], [3.205, 7.598, 20.839], [5.2, 2.298, 24.846], [6.642, 9.299, 23.319], [8.232, 0.737, 20.697], [5.528, 7.548, 23.028], [9.304, 4.048, 24.423], [8.009, 9.301, 24.794], [8.655, 7.743, 20.876], [2.801, 4.049, 22.835], [10.451, 5.799, 24.844], [4.755, 7.682, 19.452], [7.646, 10.461, 13.797], [6.125, 3.002, 16.94], [8.903, 6.092, 17.068], [8.826, 3.143, 16.104], [7.228, 5.454, 15.006], [9.696, 1.69, 16.865], [7.891, 7.603, 17.387], [10.43, 7.542, 19.838], [1.912, 9.906, 15.878], [6.202, 5.876, 13.531], [7.02, 10.215, 15.329], [4.247, 1.855, 18.138], [1.352, 9.616, 14.093], [6.265, 8.985, 17.92], [5.14, 7.302, 12.554], [3.132, 9.325, 12.302], [4.173, 10.265, 19.019], [9.502, 5.895, 21.17], [1.097, 5.957, 18.508], [1.391, 9.079, 17.486], [4.431, 2.156, 16.383], [4.711, 6.064, 14.781], [8.035, 0.577, 16.49], [3.429, 6.694, 15.936], [0.607, 2.875, 17.467], [1.83, 5.858, 15.65], [9.165, 8.852, 17.916], [5.63, 9.444, 19.496]]}, "structure_after_r2SCAN": {"cell_angstrom": [10.5, 10.5, 30.0], "elements": "O O O O O O O O O Si O O Si Si O Si Si Si O O O O O O O Si O O O O O Si O O O O O O O O O O Si Si Si O Si O O O Si O O O Si Si O O Si Si Si O Si O Si Si O O Si O Si Si O Hf O O O O O O O Hf Hf O O O Hf Hf O Hf O O O Hf Hf O Hf O O O Hf O O O O O O Hf O O O O Hf O O Hf O Hf Hf O O O O Hf O Hf O O O O O Hf O Hf Hf O Hf Hf O Hf O Hf O O O O O O O O Ta Ta O Ta Ta Mo O O O O O O O O O Ta O O Ta O O O Mo", "tags": "10010001001010111010110111011000110111100011001000000010111011111011000022212112122111212112221111111212121121222111112212211211122222122122212211111111111111111111111111111", "positions_angstrom": [[2.34, 2.554, 10.12], [7.977, 2.748, 6.781], [0.426, 9.484, 7.363], [3.39, 9.327, 16.018], [2.584, 2.646, 5.653], [4.185, 0.449, 6.115], [9.515, 9.741, 5.177], [1.571, 5.669, 9.77], [2.039, 4.202, 7.68], [7.746, 1.691, 7.976], [0.343, 9.761, 12.02], [6.371, 1.012, 7.52], [3.231, 1.851, 8.973], [0.568, 9.525, 5.737], [7.354, 9.388, 16.017], [5.089, 4.354, 9.111], [1.434, 5.716, 11.384], [9.56, 9.828, 8.151], [6.252, 10.279, 10.317], [1.297, 8.131, 5.24], [8.49, 6.16, 10.044], [4.42, 2.939, 8.554], [8.597, 4.931, 5.54], [8.761, 8.257, 11.712], [7.494, 2.055, 9.539], [2.36, 2.727, 11.735], [0.085, 3.268, 6.152], [7.696, 6.136, 12.53], [6.354, 2.071, 11.827], [8.351, 9.051, 7.396], [9.152, 0.88, 7.981], [5.559, 10.349, 6.773], [3.855, 2.666, 12.36], [-0.086, 6.148, 11.81], [2.138, 6.81, 7.415], [3.934, 0.555, 9.622], [9.771, 9.415, 9.667], [3.214, 1.608, 16.269], [1.719, 4.214, 12.002], [9.245, 4.48, 8.123], [2.243, 1.184, 7.806], [7.773, 6.522, 7.491], [8.877, 6.654, 11.539], [3.679, 8.023, 11.799], [9.147, 3.828, 6.615], [1.614, 5.299, 5.357], [5.293, 3.285, 12.014], [8.038, 7.598, 5.154], [1.598, 0.23, 5.404], [6.657, 4.666, 8.75], [1.607, 3.85, 6.161], [4.051, 5.562, 8.673], [10.165, 6.702, 6.52], [6.602, 9.758, 5.633], [7.128, 1.072, 10.794], [1.216, 6.734, 6.08], [1.699, 1.405, 12.393], [5.704, 1.649, 15.69], [4.897, 9.758, 9.56], [2.69, 1.112, 6.236], [0.491, 6.853, 20.381], [2.544, 6.832, 11.832], [9.451, 9.63, 11.236], [4.187, 8.516, 10.319], [1.647, 10.315, 12.787], [8.066, 5.465, 8.671], [5.117, 4.243, 10.729], [8.481, 0.422, 11.416], [8.619, 6.443, 6.118], [5.19, 9.317, 8.004], [2.451, 5.576, 8.428], [8.099, 9.102, 5.784], [5.646, 5.014, 23.437], [4.177, 8.515, 24.824], [2.881, 3.268, 25.199], [1.906, 3.28, 21.66], [5.323, 10.264, 25.25], [7.058, 6.639, 21.606], [7.526, 5.016, 19.39], [8.176, 5.016, 23.247], [6.799, 1.578, 19.745], [6.763, 6.764, 23.728], [1.512, 3.267, 23.724], [7.089, 3.422, 21.519], [4.934, 5.164, 19.75], [1.662, 1.563, 19.757], [1.514, 10.266, 23.722], [5.963, 6.862, 19.888], [10.575, 3.264, 25.251], [3.15, 1.446, 21.128], [7.02, 10.215, 21.473], [2.882, 10.269, 25.197], [2.88, 6.77, 25.198], [4.177, 1.514, 24.827], [8.566, 5.093, 21.168], [0.466, 1.569, 16.102], [3.466, 4.896, 21.181], [3.747, 6.767, 17.769], [10.328, 5.299, 20.048], [5.661, 4.306, 13.24], [5.975, 3.507, 19.576], [2.927, 8.516, 23.24], [2.389, 4.606, 19.566], [5.322, 6.764, 25.25], [6.466, 7.071, 17.847], [8.131, 6.767, 25.204], [4.454, 3.058, 21.115], [2.018, 5.546, 17.744], [0.396, 5.017, 23.438], [1.875, 10.094, 21.344], [0.398, 8.517, 23.437], [10.575, 10.266, 25.25], [9.428, 8.516, 24.83], [4.427, 10.291, 21.638], [9.616, 3.224, 21.287], [0.725, 3.39, 19.953], [1.752, 6.813, 21.506], [0.41, 10.385, 19.474], [4.176, 5.014, 24.828], [8.177, 1.516, 23.245], [9.546, 10.595, 21.088], [8.133, 3.268, 25.205], [8.178, 8.515, 23.246], [7.562, 5.487, 17.019], [7.735, 8.122, 19.676], [6.764, 3.266, 23.73], [9.751, 1.966, 19.025], [3.386, 4.389, 16.507], [4.318, 6.788, 21.443], [2.926, 1.516, 23.241], [5.649, 1.516, 23.438], [9.429, 1.515, 24.828], [0.398, 1.516, 23.434], [1.512, 6.768, 23.724], [3.361, 8.554, 21.255], [5.323, 3.265, 25.254], [6.765, 10.266, 23.727], [8.327, 1.686, 21.114], [5.651, 8.515, 23.436], [9.427, 5.015, 24.831], [8.132, 10.268, 25.202], [8.76, 8.66, 21.255], [2.924, 5.016, 23.243], [10.574, 6.766, 25.252], [4.914, 8.607, 19.871], [7.925, 11.428, 14.131], [6.201, 3.916, 17.37], [8.936, 7.034, 17.176], [8.94, 4.061, 16.551], [7.07, 5.931, 15.154], [9.899, 2.611, 17.183], [7.991, 8.533, 17.716], [10.549, 8.488, 20.227], [2.018, 10.738, 16.14], [6.073, 6.106, 13.581], [7.228, 11.194, 15.638], [4.336, 2.748, 18.546], [1.434, 10.227, 14.387], [6.42, 9.905, 18.371], [5.03, 7.401, 12.487], [2.952, 9.365, 12.441], [4.252, 11.16, 19.424], [9.648, 6.846, 21.6], [1.326, 6.934, 18.947], [1.479, 10.081, 17.805], [4.524, 3.008, 16.78], [4.651, 6.642, 14.854], [8.246, 1.473, 16.848], [3.513, 7.448, 16.085], [0.756, 3.82, 17.847], [1.858, 6.687, 15.987], [9.293, 9.744, 18.269], [5.737, 10.394, 19.912]]}, "run_times": ["melt and quench of 2 cells with the learned potential PET-MAD, 64 runs (173 atoms): 2,261 to 5,002 s each on 4 vCPUs (AMD EPYC, Intel Xeon).", "r²SCAN relaxation, 128 runs (173 atoms): 143 to 1,154 s each on 16 vCPUs (AMD EPYC, Intel Xeon).", "HSE06 single point, 4 runs (173 atoms): 465 to 1,065 s each on 16 vCPUs (AMD EPYC, Intel Xeon)."]}